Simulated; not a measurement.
{"formula": "Na3Ce3CrO8", "space_group": "R-3m", "property": "relaxed structure and formation energy", "method": {"name": "r²SCAN+U (U = 1 eV on Ce and 1 eV on Cr)", "program": "dft", "known_error": "On oxides and halides of Ce and uranium in our tests, it missed measured formation enthalpies by 0.04 eV per atom on average."}, "notes": ["A learned potential took the relaxation's first steps, and DFT finished it. No distortion of lower symmetry was looked for, except any that an order of spins or orbitals brings, so the crystal may be unstable against one.", "The hull is built from a list of measured and predicted phases of these elements, in the same method. Most of those were relaxed by a learned potential and then loosely by DFT, which in a few left the potential's cell as it was.", "The energies of the metals with a U, and of O₂, F₂ and Cl₂, each have a shift that is fitted to measured formation enthalpies.", "The states at the Fermi level are averaged over about 0.1 eV.", "A label such as O1 counts that element's sites, in the structure's order.", "The formation energy is relative to bcc Na, Ce's fitted energy, Cr's fitted energy and O₂'s fitted energy.", "Our list of phases has no other structure of this formula, so none was compared.", "The electrons with a U may settle in several states, and this is the lowest that a search found in this cell. The moment on Ce is the spin alone, without the orbital moment, which opposes the spin and is usually larger.", "r²SCAN+U can choose the wrong magnetic order, or give one to a crystal that really has none."], "caution": "Some of these results are doubtful; see the notes after them.", "values": {"formation_energy_eV_per_atom": -2.828, "energy_above_hull_meV_per_atom": 140, "band_gap_eV": 0.0, "states_at_fermi_level_per_eV_per_atom": 0.56, "unenhanced_sommerfeld_coefficient_mJ_per_K2_per_mol_of_atoms": 1.31, "density_g_per_cm3": 4.98, "volume_Å3_per_atom": 14.87, "magnetic_order": "ferromagnetic", "kind_of_order_is_decided_in_this_method": false, "net_moment_μB_per_formula_unit": 5.0, "dimensions_of_bonding": 3, "is_polar": false, "nearest_neighbours_Å": {"Cr–O": 2.08, "Ce–O": 2.33, "Na–O": 2.49}, "neighbours": {"Na": "6 O (2 at 2.49 and 4 at 2.51 Å) [NaO₆ octahedron, angles 76 to 104°]", "Ce": "6 O (2 at 2.33 and 4 at 2.35 Å) [CeO₆ octahedron, angles 73 to 107°]", "Cr": "6 O at 2.08 Å [CrO₆ octahedron, angles 84 to 96°]", "O1": "3 Ce at 2.33 Å and 3 Na at 2.49 Å", "O2": "1 Cr at 2.08 Å, 2 Ce at 2.35 Å and 2 Na at 2.51 Å"}, "shortest_distances_of_other_pairs_Å": {"Na–Ce": 3.37, "Na–Cr": 3.37, "Na–Na": 3.43, "Ce–Ce": 3.43, "Ce–Cr": 3.43}, "lowest_mixture_of_other_formulas": [{"formula": "NaCeO2", "space_group": "I4_1/amd", "share_of_atoms": 0.32, "formation_energy_eV_per_atom": -2.999, "structure_is_from": "the Materials Project"}, {"formula": "NaCrO2", "space_group": "R-3m", "share_of_atoms": 0.267, "formation_energy_eV_per_atom": -2.273, "structure_is_from": "the Materials Project"}, {"formula": "Ce7O12", "space_group": "R-3", "share_of_atoms": 0.253, "formation_energy_eV_per_atom": -3.819, "structure_is_from": "the Materials Project"}, {"formula": "Na2CeO3", "space_group": "C2/c", "share_of_atoms": 0.16, "formation_energy_eV_per_atom": -2.722, "structure_is_from": "the Materials Project"}], "energy_above_that_mixture_meV_per_atom": 140}, "structure": {"cell": {"a": 6.869, "c": 16.373}, "sites": [["Na", "9d", 0.5, 0, 0.5], ["Ce", "9e", 0.5, 0, 0], ["Cr", "3a", 0, 0, 0], ["O", "6c", 0, 0, 0.2585], ["O", "18h", 0.1496, 0.8504, 0.0656]], "relaxed_in": "r²SCAN+U (U = 1 eV on Ce and 1 eV on Cr)", "before_relaxation": {"source": "a calculated one from the Alexandria database", "space_group": "R-3m", "cell": {"a": 6.905, "c": 16.666}, "sites": [["Na", "9d", 0.5, 0, 0.5], ["Ce", "9e", 0.5, 0, 0], ["Cr", "3a", 0, 0, 0], ["O", "6c", 0, 0, 0.2597], ["O", "18h", 0.1515, 0.8485, 0.065]]}}, "notes_on_the_results": {"notes": ["One compound that might be among its lowest competing phases, Ce₁₆O₂₇ (from the Materials Project, space group P1, with 86 atoms in its primitive cell), went uncalculated, so the energy above the hull may be too low.", "Through its 6 O, Na shares edges with 4 Na, 4 Ce and 2 Cr, and corners with 6 Ce. Through its 6 O, Ce shares edges with 4 Na, 4 Ce and 2 Cr, and corners with 6 Na. Through its 6 O, Cr shares edges with 6 Na and 6 Ce.", "The magnetic order is undecided, since the lowest states are too close to rank with confidence.", "Occupations of the f and d shells' natural orbitals, out of 1 for each spin, with U = 1 eV on Ce and 1 eV on Cr: Ce, majority 0.65, 0.08, 0.06, 0.05, 0.02 × 2, 0.01 and minority 0.06, 0.04 × 2, 0.02 × 2, 0.01, 0.00; Cr, majority 0.98 × 3, 0.31 × 2 and minority 0.23 × 2, 0.09 × 2, 0.08.", "Any gap is under 0.05 eV. Its Fermi level lies about 0.3 eV above a gap of about 1.1 eV, with 2 electrons between them for every 15 atoms, and less than 0.1 eV below a gap of about 1.3 eV, with 1 hole between them for every 15 atoms.", "The crystal comes out as a metal with its U, which suits insulators: a U favours moments, and an order of charges or orbitals that would open a gap can be missed."]}, "run_times": {"relaxation_and_ground_state": ["The learned potential PET-OMat, first guess at the structure, which DFT may not use (15 atoms): 10 s on 4 vCPUs (Intel Xeon).", "r²SCAN+U single point, 12 runs (15 atoms): from 11 s (3×3×3 k-mesh, spin-polarised, light settings) to 2.7 min (4×4×4 k-mesh, spin-polarised, light settings) on 4 vCPUs, summing to 12 min.", "r²SCAN+U single point, 14 runs (spin-polarised): from 15 s (30 atoms, 49 k-points, light settings) to 4.6 min (30 atoms, 32 k-points, light settings) on 16 vCPUs, summing to 18 min.", "r²SCAN+U search for the lowest filling of the orbitals, 2 runs (15 atoms, 16 k-points, spin-polarised, light settings): 10 to 36 s each on 4 vCPUs.", "r²SCAN+U relaxation (15 atoms, 6×6×6 k-mesh, spin-polarised, 6 steps): 2.7 min on 16 vCPUs (Intel Xeon).", "r²SCAN+U single point with band energies, 2 runs (15 atoms, 484 k-points, spin-polarised): 52 s (bands at 8 k-points) and 1.9 min (bands at 111 k-points) on 16 vCPUs (Intel Xeon).", "Together these used 7.1 vCPU-hours."]}}